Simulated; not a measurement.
{"formula": "CeAuSb2", "space_group": "P4/nmm", "property": "Bader charges", "method": {"name": "r²SCAN+rVV10, with Bader's analysis of the density", "program": "our DFT code", "known_error": "In our tests on over 100 crystals, our DFT code's and VASP's mean charges of an element differed by 0.01 e in the median, and by about 0.3 e at most, in perchlorates, where our DFT code's match a calculation with all the electrons."}, "notes": ["Sites are numbered by element in the order of the structure's list, and are given only where an element's atoms differ by 0.05 e or more.", "A Bader charge is not an oxidation state: in a salt it's usually smaller, and in an alloy it also counts how the atoms share the space.", "Our own script averages the atoms' charges, and gives any maximum of the density on a bond between two like atoms of a non-metal or metalloid to those atoms.", "Electrons between the atoms, as in an electride, count as an atom's unless the density has a maximum there.", "The values leave out spin–orbit coupling.", "The remaining notes are on the crystal's structure and ground state.", "r²SCAN leaves the 4f electron of trivalent Ce at the Fermi level, which can make an insulator a metal. A partly filled 4f shell has several states in r²SCAN, and a calculation can end in one that is up to 0.1 eV per atom above the lowest.", "r²SCAN+rVV10 can give a metal moments that are too large, or that the real one lacks, and can choose the wrong order."], "caution": "The crystal's structure or ground state is in some doubt; see the notes after the results.", "values": {"mean_charges_e": {"Ce": 1.48, "Au": -0.59, "Sb": -0.45}, "charges_of_unlike_sites_e": {"Sb1": -0.55, "Sb2": -0.34}, "mean_basin_volumes_Å3": {"Ce": 21.1, "Au": 22.1, "Sb": 28.5}}, "structure": {"origin_choice": 2, "cell": {"a": 4.418, "c": 10.281}, "sites": [["Ce", "2c", 0.25, 0.25, 0.2539], ["Au", "2a", 0.75, 0.25, 0], ["Sb", "2b", 0.75, 0.25, 0.5], ["Sb", "2c", 0.25, 0.25, 0.8237]], "relaxed_in": "r²SCAN+rVV10", "starting_structure": "a calculated one from the Materials Project"}, "ground_state": {"method": "r²SCAN+rVV10", "program": "our DFT code", "energy_above_hull_meV_per_atom": 8, "magnetic_order": "antiferromagnetic", "kind_of_order_is_decided_in_this_method": false}, "notes_on_the_results": {"notes": ["The remaining notes are on the crystal's structure and ground state.", "The magnetic order is undecided, since the lowest states are too close to rank with confidence.", "A distortion to a lower symmetry strains the crystal by up to 0.3%, which is averaged out in the structure that is given."]}, "run_times": {"this_property": ["Our DFT code, r²SCAN+rVV10 single point with Bader charges (16 atoms, 216 k-points, spin-polarised): 6.0 min on 16 vCPUs (AMD EPYC)."]}}